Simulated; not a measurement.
{"step": "Al(N(CH3)2)2F* → Al(N(CH3)2)2* + F*", "face": "γ-TiAl(110)", "about": "Part of a network of reactions for the thermal atomic layer deposition of TiAl on itself. The slab was cut from the crystal at rev-vdW-DF2's lattice (a = 2.808, c = 4.064 Å), and is 8.4 Å thick, with its lowest 57% of atoms held and Al outermost. Its indices are those of the usual four-atom cell, whose a is √2 times that one. In rev-vdW-DF2 it had the lowest surface energy, by only 1 to 3%, of 8 endings of 5 low-index faces that aren't polar, each in its smallest cell, at chemical potentials midway between those of the film's equilibria with its two neighbouring solids. In rev-vdW-DF2's tests of this slab with Cl, CO and an adatom, a finer k-mesh than the energies' moved an energy of adsorption by up to 0.02 eV (1.3%), a wider cell (where the site was the same) by 0.02 eV (1.4%), and more held layers by 0.09 eV (6.0%), where the percentages are of those energies' mean size. The film is taken to be this form of the crystal, though it may grow in another, or be amorphous. The clean slab has no moment in rev-vdW-DF2, but r²SCAN+rVV10 has a magnetic state that is 5 meV an atom lower, which isn't used.", "method": "Plane-wave PAW DFT in our DFT code. rev-vdW-DF2 made the structures and vibrations, from starts that learned potentials proposed, and r²SCAN+rVV10, optB88-vdW and RPBE are single points on those structures. optB88-vdW is close kin to rev-vdW-DF2, so their agreement shows little, and RPBE has no dispersion, so it binds large fragments too weakly. A star marks what is adsorbed. Each fragment is alone in its cell on a clean face, where a film that grows is crowded and rough. Energies are electronic, with no zero-point energy unless they say so. The slab is Al48Ti36, with its lowest 48 atoms held, in a cell of 1.37 nm² by 25 Å, with a dipole correction. Its k-mesh is 2×2 shifted for structures and 3×3 for energies, which are extrapolated from a Gaussian smearing of 0.2 eV. Each energy had a search for lower electronic states. rev-vdW-DF2's also tested for a magnet, and the other methods have spin only where it found one. Wavenumbers are with the slab held still, so by the reduced mass the stretch of a bond to one of its atoms is too low, by up to about half where that atom is much the lighter. Reactants and products are each at their lowest found, and apart, from runs that aren't among those timed here. Free molecules and solids were relaxed in rev-vdW-DF2 too, in cells and meshes of their own, and each method has one cutoff for them and the slab. Atoms count as bonded within 1.22 times the sum of their covalent radii plus 0.1 Å, and hollows of different stacking aren't told apart.", "search": "The learned potential PET-MAD began 18 scans and 40 guesses with the bonds half made, and refined the lowest, which it also tried at 24 other places. Another learned potential climbed from 32 copies of the lowest tops. DFT tried 2 of the lowest paths, and a lower one may exist. Moves between sites and conformers are taken to be faster than the step. One calculator jumped between all these structures, which is the likely cause of any warning on its trajectory's energy.", "known_errors": ["Against 15 barriers of small molecules on Ru, Rh, Ir and NiAl, derived from measurements (three are those of functionals that match molecular beams, one of them RPBE), the mean absolute error was 0.41 eV (46% of the mean size) in rev-vdW-DF2, 0.50 (55%) in r²SCAN+rVV10, 0.35 (39%) in optB88-vdW and 0.16 (18%) in RPBE. On average rev-vdW-DF2 put the 7 from the gas 0.56 eV (77%) too low, the 5 splittings on the surface 0.29 eV (31%) too low and the 3 recombinations 0.28 eV (22%) too high. In rev-vdW-DF2, 29 differences between them of over 0.2 eV (0.87 on average) were 58% off, and 86% had the right sign. So rev-vdW-DF2 missed our pass mark (0.2 eV and 25%, with differences under 50% off and 85% right in sign). RPBE met it. Trends between faces are barely tested. No measured case had a halogen, a precursor or a large ligand, or was on Mo or a silicide.", "In all 26 whole reactions that were checked against tabulated enthalpies (of metal halides, carbonyls and RuO₄), all four methods put the way from the gaseous precursor to the film too far uphill, by a mean 1.6 to 1.9 eV a molecule (47% to 57% of the mean size). Their spread doesn't show this error, and how it's shared among the steps is unknown.", "A random 162 steps were searched again on PET-MAD alone, about three times as hard and from another seed. In rev-vdW-DF2 its top was over 0.1 eV lower (about 14% of a typical barrier) in 24, and that much higher in 11. Only 10 of the lower ones were converged saddles that lead to the products, and those were at most 0.5 eV lower.", "As a test of the program alone, VASP made r²SCAN+rVV10 single points on the same structures for 1099 steps of smaller fragments without spin. Its barriers differed from our DFT code's by a mean 0.004 eV (0.6% of their mean size), and by at most 0.03."], "outcome": "The top is a saddle that was converged on DFT's forces, with a negative curvature along its mode. DFT relaxations from its two sides gave the structures before and after it. Those could stop at 0.05 eV/Å, so either may be a shelf and no true minimum.", "top_above_the_reactants_eV": {"rev-vdW-DF2": 0.64, "r²SCAN+rVV10": 0.79, "optB88-vdW": 0.65, "RPBE": 0.59, "range": "0.20 eV, 30% of their mean size (0.15 eV without RPBE)"}, "top_above_the_free_molecule_eV": {"rev-vdW-DF2": -2.27, "r²SCAN+rVV10": -2.41, "optB88-vdW": -2.29, "RPBE": -0.98, "range": "1.43 eV, 72% of their mean size (0.14 eV without RPBE)", "signs": "agree"}, "reaction_energy_eV": {"rev-vdW-DF2": 0.48, "r²SCAN+rVV10": 0.6, "optB88-vdW": 0.51, "RPBE": 0.43, "range": "0.17 eV, 34% of their mean size (0.12 eV without RPBE)", "signs": "agree"}, "rates": {"about": "By transition-state theory, at kT/h over the highest in free energy of the top and the two sides, with no tunnelling, diffusion or count of equivalent paths. Where two fragments meet, a constant is per site, and is to be multiplied by both coverages. The adsorbate's atoms vibrate harmonically on a rigid slab, with imaginary modes and those under 50 cm⁻¹ raised to that, which understates the entropy of what is loosely bound.", "°C": [200, 300, 400], "forward": {"rev-vdW-DF2_zero_point_change_to_the_top_eV": -0.03, "rev-vdW-DF2_prefactor_over_the_top_at_300_°C_per_s": "1.3e+13", "log10_rate_constant_per_s": {"rev-vdW-DF2": [6.6, 7.8, 8.6], "r²SCAN+rVV10": [5.0, 6.5, 7.5], "optB88-vdW": [6.4, 7.6, 8.5], "RPBE": [7.2, 8.2, 9.0], "range": [2.2, 1.7, 1.5], "range_without_RPBE": [1.6, 1.3, 1.1]}}, "backward": {"rev-vdW-DF2_zero_point_change_to_the_top_eV": 0.0, "rev-vdW-DF2_prefactor_over_the_top_at_300_°C_per_s": "4.0e+12", "log10_rate_constant_per_s": {"rev-vdW-DF2": [10.8, 11.1, 11.4], "r²SCAN+rVV10": [10.6, 10.9, 11.2], "optB88-vdW": [11.0, 11.3, 11.5], "RPBE": [10.9, 11.2, 11.4], "range": [0.4, 0.4, 0.3], "range_without_RPBE": [0.4, 0.4, 0.3]}}, "from_the_gas": {"about": "Of an ideal gas that is trapped at every collision, and then either leaves or takes this step, on 15 sites a nm².", "collisions_per_site_and_s_at_10_Pa": [7000.0, 6300.0, 5800.0], "log10_chance_per_collision": {"rev-vdW-DF2": [0.0, 0.0, 0.0], "r²SCAN+rVV10": [0.0, 0.0, 0.0], "optB88-vdW": [0.0, 0.0, 0.0], "RPBE": [0.0, 0.0, -0.1], "range": [0.0, 0.0, 0.1], "range_without_RPBE": [0.0, 0.0, 0.0]}}}, "in_rev-vdW-DF2": {"apart": {"Al(N(CH3)2)2F*": "Al to 4 Al and 1 Ti; N to 1 Al (×2); F to 1 Al", "Al(N(CH3)2)2*": "Al to 4 Al and 1 Ti; N to 1 Al (×2)", "F*": "F to 2 Al"}, "along_the_path": {"before": {"eV_against_the_top_on_the_structures_mesh": -0.63, "parting_Al1–F20_Å": 1.85, "bonded": "Al to 4 Al and 1 Ti; N to 1 Al (×2); F to 1 Al"}, "top": {"eV_against_the_top_on_the_structures_mesh": 0.0, "parting_Al1–F20_Å": 3.23, "bonded": "Al to 4 Al and 1 Ti; N to 1 Al (×2); F to 1 Al"}, "after": {"eV_against_the_top_on_the_structures_mesh": -0.13, "parting_Al1–F20_Å": 3.61, "bonded": "Al to 4 Al and 1 Ti; N to 1 Al (×2); F to 2 Al"}}, "at_the_top": {"bonds_to_the_slab_Å": {"Al1–Ti(s)": [2.57], "Al1–Al(s)": [2.73, 2.73, 2.8, 2.85], "N6–Al(s)": [2.12], "N15–Al(s)": [2.11], "F20–Al(s)": [1.79]}, "own_bonds_Å": {"Al1–N6": 1.95, "C2–N6": 1.48, "N6–C7": 1.48, "Al1–N15": 1.95, "C11–N15": 1.48, "N15–C16": 1.48}, "bader_charge_e": -1.71, "bader_charges_e": {"Al1": 1.01, "C2": 0.28, "N6": -1.49, "C7": 0.29, "C11": 0.29, "N15": -1.5, "C16": 0.3, "F20": -0.95}, "work_function_eV": {"clean": 4.29, "with_it": 3.6}, "d_band_centre_of_the_bonded_atoms_when_clean_eV": 1.13, "largest_move_of_a_slab_atom_Å": 0.23, "wavenumbers_cm-1": "112i 87 90 99 110 125 128 150 180 193 198 221 233 244 248 264 291 331 365 402 418 430 500 539 884 886 1020 1022 1075 1076 1092 1094 1134 1135 1206 1208 1385 1386 1412 1415 1417 1420 1433 1437 1437 1441 1453 1457 2884 2890 2893 2899 2933 2941 2947 2949 2967 2985 3026 3027", "structure_Å": "Al1 0.00 0.00 1.24; C2 -0.78 2.32 2.80; H3 -1.59 3.04 3.00; H4 -0.04 2.80 2.14; H5 -0.29 2.07 3.77; N6 -1.32 1.10 2.17; C7 -2.29 0.47 3.09; H8 -1.81 0.21 4.05; H9 -3.12 1.18 3.30; H10 -2.72 -0.44 2.66; C11 0.87 -2.30 2.86; H12 0.40 -2.03 3.82; H13 1.73 -2.97 3.07; H14 0.14 -2.84 2.24; N15 1.34 -1.08 2.15; C16 2.31 -0.38 3.01; H17 2.68 0.53 2.52; H18 3.19 -1.02 3.22; H19 1.86 -0.10 3.98; F20 -2.11 -2.42 1.57; Ti(s) -0.06 -0.05 -1.33; Al(s) -2.14 -1.46 0.05; Al(s) 2.06 -1.46 0.20; Al(s) -2.12 1.39 0.22; Al(s) 2.05 1.39 -0.07"}}, "notes": ["No barrier was sought between the gas and its adsorbed state."], "run_times": ["a search for a fragment's poses with the learned potential PET-MAD (104 atoms): 762 s on 16 vCPUs (AMD EPYC).", "a search for a step's saddles with the learned potential PET-MAD (104 atoms): 816 s on 16 vCPUs (AMD EPYC).", "rev-vdW-DF2 search for a saddle and its ends in our DFT code, with the learned potential PET-MAD choosing the steps (104 atoms): 735 s on 16 vCPUs (Intel Xeon).", "rev-vdW-DF2 relaxation of a slab in our DFT code (84 atoms): 24 s on 16 vCPUs (AMD EPYC).", "rev-vdW-DF2 single point on a slab in our DFT code, with a search for lower electronic states, 3 runs (84 to 104 atoms): 22 to 327 s each on 16 vCPUs (AMD EPYC).", "r²SCAN+rVV10 single point on a slab in our DFT code, with a search for lower electronic states, 2 runs (84 to 104 atoms): 85 to 266 s each on 16 vCPUs (AMD EPYC).", "optB88-vdW single point on a slab in our DFT code, with a search for lower electronic states, 2 runs (84 to 104 atoms): 35 to 131 s each on 16 vCPUs (AMD EPYC, Intel Xeon).", "RPBE single point on a slab in our DFT code, with a search for lower electronic states, 2 runs (84 to 104 atoms): 26 to 44 s each on 16 vCPUs (AMD EPYC).", "searches for saddles and their ends with a learned potential, and not DFT (104 atoms): 21 s on one shared H100.", "rev-vdW-DF2 force constants of an adsorbate by finite differences in our DFT code, 4 runs (104 atoms): 429 to 1,381 s each on 16 vCPUs (AMD EPYC, Intel Xeon)."]}